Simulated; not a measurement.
{"title": "On bare β-Ga₂O₃(010), one Ga atom takes 3 Cl and then 2 THF", "sort": "ligand addition", "process": "A model of a step in thermal atomic layer etching. Materials and reagents are varied systematically, so this pair needn't be a known or workable etch.", "surface": "bare β-Ga₂O₃(010). The reacting atom is one of the top Ga atoms, chosen for its low coordination. It starts with 3 O as neighbours.", "notation": "Each energy is that of its equation's right side less the left, so it's negative where energy is released. What isn't in square brackets is a gas. THF is tetrahydrofuran.", "series": [{"series": "On oxides, a metal atom takes 3 Cl and then 2 THF", "what_changes": "the surface", "here": "bare β-Ga₂O₃(010)"}, {"series": "On bare β-Ga₂O₃(010), one Ga atom takes 3 Cl and then 2 of a neutral base", "what_changes": "the ligand", "here": "THF"}, {"series": "On bare β-Ga₂O₃(010), one Ga atom takes 3 Cl and then one THF after another", "what_changes": "their number", "here": 2}], "method": {"slab": "The slab was cut from the bulk crystal, with 6 planes, of which the lowest 2 are held. Its back is bare and relaxed. For this record DFT relaxed all but the 40 held atoms of the slab's 120 (Ga₄₈O₇₂), in a periodic cell of 11.59 by 12.21 Å at 104° (1.37 nm²) that is 27.5 Å high.", "dft": "Plane-wave PAW DFT in our DFT code, with a cutoff of 570 eV (around which the plane waves fade out), the Γ point alone, Gaussian smearing of 0.02 eV and a dipole correction. Each gas is one molecule in a box, at the same cutoff. Structures were converged on r²SCAN+rVV10's own forces, to 0.03 eV/Å unless a doubt says otherwise, by our optimiser, in which a learned potential only chooses the next point. Each energy is then a single point with a search for lower electronic states, magnetic ones included. The values in HSE06-D3(BJ), rev-vdW-DF2, RPBE and ωB97M-V are such single points on r²SCAN+rVV10's structures, and not those methods' own minima or saddles. RPBE has no dispersion term, so can put a state that dispersion binds, as it does a large adsorbed molecule, far too high.", "search": "Each changed surface was searched with the potential PET-MAD-S 1.6, learned from r²SCAN without spin, with D3(BJ) added, in 576 to 960 relaxations from random starts, short hot dynamics, ligands placed anew, hops of anions and hops of protons. Only forms in which every ligand is whole and bonded to the reacting atom, and no other metal atom has moved by over 1.6 Å, were counted. Those counts include a deeper search, from new starts and with more moves of anions, for the surface with 3 Cl and 1 THF on its Ga atom and 3 H on its O atoms and the surface without its Ga atom and with 3 H in its place. Some of its starts had the Cl and OH where other ligands' searches had put them. The vacancy was also searched without the limit on moves, which gained 0.1 eV at most. Molecules' shapes and spins were searched with the learned potential OrbMol-v2. DFT relaxed the lowest one or few of each, and its own lowest is given. A lower form may exist.", "crystal": "The bulk crystal is Ga₂O₃ in the space group C2/m, relaxed in r²SCAN+rVV10, with a 7×7×4 mesh of k-points."}, "known_errors": ["This sort of step hasn't been checked against measurements on surfaces.", "A search with twice the effort and another seed led DFT to a form of one of the changed surfaces over 0.1 eV lower in 11 of 46 repeated cases (by up to 1.33 eV). Those repeats were made without any deeper search. On halides, slabs with 1.5 to 2.1 times the atoms changed 12 cases' energies by 0.076 eV on average (2.1% of their mean size), and by at most 0.22. VASP, on the same structures and where it found the same total moments, changed 26 cases' energies by 0.035 eV on average (1.3% of their mean size), and by at most 0.18. A finer k-mesh changed 24 cases' energies by 0.007 eV on average (0.2% of their mean size), and by at most 0.08.", "With two or more ligands on the atom, one search alone can miss a far lower form. ", "Molecules and crystals passed our check of the changes between like cases, against measured or tabulated enthalpies, which include the vibrations that these energies lack. r²SCAN+rVV10's mean errors, with their shares of the enthalpies' mean size, were 0.17 eV (5%) for 19 sublimations of halides, 0.10 eV (9%) for 13 gaseous dimers and adducts, 0.31 eV (33%) for 9 gas reactions that each exchange two to four F for Cl (half of it from InF₃ alone) and 0.33 eV (35%) for 4 reactions that form gaseous acetylacetonates. In the first two groups its values mostly lie above the enthalpies. On r²SCAN+rVV10's structures the four shares were 4, 8, 50 and 52% in HSE06-D3(BJ); 11, 10, 39 and 46% in rev-vdW-DF2; 43, 42, 41 and 53% in RPBE; 4, 5, 35 and 24% in ωB97M-V.", "Energies are electronic ones, extrapolated to no smearing, with no zero-point, thermal or entropy terms and no spin–orbit coupling. They hold for this slab and coverage, and the slab's size wasn't varied for this case.", "These are differences between minima. No barrier was calculated, nor any decomposition of the ligands, and each gas is the one written molecule, though some would condense or form larger ones."], "values": [{"quantity": "energy of the whole removal from this site", "definition": "[the starting surface] + 3 HCl + 2 THF → [the surface without its Ga atom and with 3 H in its place] + GaCl₃(THF)₂", "eV": {"r²SCAN+rVV10": -5.76, "HSE06-D3(BJ)": -5.61, "rev-vdW-DF2": -5.25, "RPBE": -4.5, "ωB97M-V": -5.72}, "agreement": "The 4 methods with dispersion agree on the sign, and span 0.51 eV, or 9% of r²SCAN+rVV10's value. RPBE, without dispersion, has the same sign as r²SCAN+rVV10."}, {"quantity": "energy of the whole removal from the bulk crystal", "definition": "[one Ga atom's share of the bulk crystal] + 3 HCl + 2 THF → GaCl₃(THF)₂ + 1.5 H₂O", "eV": {"r²SCAN+rVV10": -1.78, "HSE06-D3(BJ)": -1.73, "rev-vdW-DF2": -1.72, "RPBE": -1.58, "ωB97M-V": -1.78}, "agreement": "The 4 methods with dispersion agree on the sign, and span 0.06 eV, or 3% of r²SCAN+rVV10's value. RPBE, without dispersion, has the same sign as r²SCAN+rVV10."}], "notes": ["In 144 relaxations, from the site as it was prepared, the potential found no minimum for the Ga atom with 3 Cl and 2 THF on it, or for a state on the way to it. Most often a ligand was no longer bonded to the reacting atom. So the values that need it aren't given.", "In the search for the surface with 3 Cl and 1 THF on its Ga atom and 3 H on its O atoms, the learned potential met a form 1.04 eV below its own lowest, in which a ligand was no longer bonded to the reacting atom, and which DFT didn't calculate. That form was passed over, so the state may be metastable.", "With 3 Cl and 1 THF, 2 of the surface's own O have changed site. That state's energy includes this, on which the methods can differ much.", "With 3 Cl and 1 THF, the Ga atom has moved 4.3 Å from its site, and is already partly removed.", "With 3 Cl and 1 THF, a ligand is mainly bonded to a neighbouring Ga atom.", "Around the vacancy, 1 of the surface's own O has changed site. That state's energy includes this, on which the methods can differ much."], "states": {"about": "All of these are r²SCAN+rVV10's, unless a key names another method. An atom's number is its place in the cell, and a bonded neighbour is any atom within about 1.3 times the sum of the covalent radii. A slab's gap and edges are those of the whole thin slab at its k-points, surface states and underside included, so they aren't the material's own. Where a molecule has no bound empty level, its LUMO is a state of its box. The dipole is the whole cell's, and is positive where its positive end is on top. Numbers differ from state to state. Positions are those of the reacting atom, its ligands and their bonded neighbours, or of the atoms around a vacancy, with the vacuum along +z.", "each": [{"state": "the starting surface", "formula": "Ga₄₈O₇₂", "bonded_neighbours_Å": {"Ga104": "O111 1.73, O116 1.79, O98 1.83"}, "bonds_that_tie_it_to_the_surface_Å": {"Ga104": [1.73, 1.79, 1.83]}, "bader_charges_e": {"Ga104": 1.85}, "gap_eV": {"r²SCAN+rVV10": 1.92, "HSE06-D3(BJ)": 3.11}, "band_edges_from_the_vacuum_eV": {"r²SCAN+rVV10": {"highest_filled": -6.41, "lowest_empty": -4.48}, "HSE06-D3(BJ)": {"highest_filled": -7.19, "lowest_empty": -4.08}}, "dipole_e_Å": 0.0, "positions_Å": "O98 4.44 11.78 12.22; Ga104 4.29 10.41 13.43; O111 2.68 9.92 13.80; O116 5.84 9.57 13.76"}, {"state": "the surface with 3 Cl and 1 THF on its Ga atom and 3 H on its O atoms", "formula": "Ga₄₈C₄H₁₁O₇₃Cl₃", "other_starts_relaxed_by_dft_lie_higher_by_eV": [0.01, 0.05, 0.19, 0.28, 0.46, 1.08, 1.13, 1.13], "bonded_neighbours_Å": {"Ga104": "O116 1.82, O112 1.89, O126 2.07, Cl122 2.35, Cl124 2.42", "H121": "O111 0.97", "H123": "O118 1.04", "H125": "O98 0.99"}, "bonds_that_tie_it_to_the_surface_Å": {"Ga104": [1.82, 1.89]}, "ligands'_bonds_to_metal_atoms_Å": ["Cl: Cl122–Ga104 2.35, Cl122–Ga107 2.51", "Cl: Cl124–Ga103 2.40, Cl124–Ga104 2.42", "THF: O126–Ga104 2.07", "Cl: Cl139–Ga102 2.20, Cl139–Ga104 2.86"], "rise_from_its_starting_place_Å": 1.89, "bader_charges_e": {"Ga104": 1.9, "Cl122": -0.63, "Cl124": -0.62, "O126": -1.1, "Cl139": -0.63, "sum over the ligands": -1.79}, "gap_eV": {"r²SCAN+rVV10": 2.04, "HSE06-D3(BJ)": 3.23}, "dipole_e_Å": 0.61}, {"state": "THF", "formula": "C₄H₈O", "bader_charges_e": {"O1": -1.09}}, {"state": "the surface without its Ga atom and with 3 H in its place", "formula": "Ga₄₇H₃O₇₂", "other_starts_relaxed_by_dft_lie_higher_by_eV": [0.09, 0.23], "bonded_neighbours_Å": {"H120": "O98 0.98", "H121": "O110 0.97", "H122": "O115 0.97", "O98": "H120 0.98, Ga64 1.88, Ga88 1.96", "O115": "H122 0.97, Ga107 1.87, Ga86 2.17", "Ga85": "O99 1.89, O71 1.91, O93 1.95, O75 1.95, O114 1.97", "Ga88": "O109 1.82, O70 1.94, O98 1.96, O96 1.98, O113 2.21", "Ga86": "O111 1.84, O72 1.92, O94 2.00, O100 2.02, O115 2.17", "Ga101": "O109 1.77, O112 1.84, O99 1.89, O110 1.98", "O110": "H121 0.97, Ga103 1.92, Ga101 1.98", "Ga103": "O111 1.78, O97 1.87, O114 1.88, O110 1.92"}, "gap_eV": {"r²SCAN+rVV10": 1.98, "HSE06-D3(BJ)": 3.16}, "dipole_e_Å": 0.21, "positions_Å": "Ga85 4.27 -1.89 12.07; Ga86 -1.05 -1.86 12.46; Ga88 6.83 1.89 12.49; O98 7.34 0.01 12.24; Ga101 4.10 1.10 13.76; Ga103 1.73 -1.05 13.75; O110 2.80 0.09 14.86; O115 -2.55 -2.35 13.94; H120 8.28 -0.10 12.50; H121 2.26 0.84 15.15; H122 -1.97 -2.25 14.71"}, {"state": "GaCl₃(THF)₂", "formula": "GaC₈H₁₆O₂Cl₃", "bonded_neighbours_Å": {"Ga1": "O18 2.14, O5 2.17, Cl4 2.17, Cl3 2.17, Cl2 2.20"}, "bader_charges_e": {"Ga1": 1.76, "Cl2": -0.64, "Cl3": -0.62, "Cl4": -0.62, "O5": -1.11, "O18": -1.1}, "homo_lumo_gap_eV": {"r²SCAN+rVV10": 5.93, "HSE06-D3(BJ)": 6.9}, "positions_Å": "Ga1 11.16 10.40 9.62; Cl2 10.14 9.47 7.91; Cl3 12.29 12.22 9.33; Cl4 10.98 9.46 11.56; O5 12.92 9.20 9.23; C6 12.78 7.76 9.27; C7 13.05 7.25 7.85; C8 13.51 8.50 7.07; C9 13.86 9.49 8.17; H10 11.78 7.54 9.63; H11 13.51 7.38 9.99; H12 13.83 6.49 7.86; H13 12.16 6.82 7.40; H14 14.35 8.31 6.41; H15 12.69 8.90 6.47; H16 14.87 9.32 8.57; H17 13.75 10.54 7.91; O18 9.40 11.56 10.00; C19 8.22 10.88 10.53; C20 7.05 11.74 10.08; C21 7.53 12.23 8.71; C22 8.99 12.52 8.97; H23 8.18 9.88 10.09; H24 8.35 10.81 11.60; H25 6.92 12.58 10.76; H26 6.12 11.18 10.04; H27 6.99 13.11 8.35; H28 7.43 11.43 7.97; H29 9.63 12.37 8.10; H30 9.16 13.51 9.38"}, {"state": "HCl", "formula": "HCl", "bonded_neighbours_Å": {"H1": "Cl2 1.28"}, "bader_charges_e": {"H1": 0.29, "Cl2": -0.29}}, {"state": "H₂O", "formula": "H₂O", "bonded_neighbours_Å": {"H1": "O2 0.96"}, "bader_charges_e": {"H1": 0.57, "O2": -1.14}}]}, "run_times": ["r²SCAN+rVV10 relaxation in our DFT code, with the learned potential PET-MAD choosing the steps, 17 runs (120 to 139 atoms): 57 to 169 s each on 16 vCPUs (AMD EPYC, Intel Xeon).", "r²SCAN+rVV10 single point in our DFT code, with a search for lower electronic states, 17 runs (120 to 139 atoms): 66 to 278 s each on 16 vCPUs (AMD EPYC, Intel Xeon, Intel Xeon Platinum 8259CL).", "search for low forms with the learned potential PET-MAD and D3(BJ), 24 runs (120 to 150 atoms): 727 to 4,865 s each on 16 vCPUs (AMD EPYC, Intel Xeon).", "search for low forms with the learned potential PET-MAD and D3(BJ) (120 atoms): 2,287 s on 32 vCPUs (AMD EPYC).", "rev-vdW-DF2 single point in our DFT code, with a search for lower electronic states, 4 runs (120 to 139 atoms): 42 to 72 s each on 16 vCPUs (AMD EPYC).", "RPBE single point in our DFT code, with a search for lower electronic states, 4 runs (120 to 139 atoms): 30 to 53 s each on 16 vCPUs (AMD EPYC).", "HSE06-D3(BJ) single point in our DFT code, with a search for lower electronic states, 2 runs (120 to 122 atoms): 12 to 14 s each on one H200.", "ωB97M-V single point in our DFT code, with a search for lower electronic states, 2 runs (120 to 122 atoms): 27 to 41 s each on one H200.", "HSE06-D3(BJ) single point in our DFT code, with a search for lower electronic states, 2 runs (122 to 139 atoms): 19 to 21 s each on one H100.", "ωB97M-V single point in our DFT code, with a search for lower electronic states, 2 runs (122 to 139 atoms): 35 to 40 s each on one H100.", "search for a molecule's low forms with the learned potential OrbMol-v2, 4 runs (2 to 30 atoms): 8 to 206 s each on 8 vCPUs (AMD EPYC).", "r²SCAN+rVV10 relaxation of a molecule in our DFT code, with the learned potential OrbMol-v2 choosing the steps, 4 runs (2 to 30 atoms): 13 to 197 s each on 16 vCPUs (AMD EPYC, Intel Xeon).", "r²SCAN+rVV10 single point of a molecule in our DFT code, with a search for lower electronic states, 3 runs (2 to 13 atoms): 32 to 41 s each on 8 vCPUs (AMD EPYC).", "rev-vdW-DF2 single point of a molecule in our DFT code, with a search for lower electronic states, 3 runs (2 to 13 atoms): 18 to 26 s each on 8 vCPUs (AMD EPYC).", "RPBE single point of a molecule in our DFT code, with a search for lower electronic states, 3 runs (2 to 13 atoms): 9 to 13 s each on 8 vCPUs (AMD EPYC).", "HSE06-D3(BJ) single point of a molecule in our DFT code, with a search for lower electronic states, 3 runs (2 to 13 atoms): 17 to 38 s each on 8 vCPUs (AMD EPYC).", "a run of our DFT code that needed more memory (13 atoms): 41 s on 8 vCPUs (AMD EPYC).", "ωB97M-V single point of a molecule in our DFT code, with a search for lower electronic states (13 atoms): 18 s on one H200.", "r²SCAN+rVV10 single point of a molecule in our DFT code, with a search for lower electronic states (30 atoms): 116 s on 16 vCPUs (AMD EPYC 9755).", "rev-vdW-DF2 single point of a molecule in our DFT code, with a search for lower electronic states (30 atoms): 50 s on 16 vCPUs (Intel Xeon).", "RPBE single point of a molecule in our DFT code, with a search for lower electronic states (30 atoms): 34 s on 16 vCPUs (AMD EPYC).", "HSE06-D3(BJ) single point of a molecule in our DFT code, with a search for lower electronic states (30 atoms): 12 s on one H100.", "ωB97M-V single point of a molecule in our DFT code, with a search for lower electronic states (30 atoms): 26 s on one H100.", "ωB97M-V single point of a molecule in our DFT code, with a search for lower electronic states, 2 runs (2 to 3 atoms): 60 to 66 s each on 8 vCPUs (AMD EPYC).", "r²SCAN+rVV10 single point of the bulk crystal in our DFT code, with a search for lower electronic states (10 atoms): 12 s on 16 vCPUs (AMD EPYC).", "rev-vdW-DF2 single point of the bulk crystal in our DFT code, with a search for lower electronic states (10 atoms): 10 s on 16 vCPUs (AMD EPYC).", "RPBE single point of the bulk crystal in our DFT code, with a search for lower electronic states (10 atoms): 10 s on 16 vCPUs (AMD EPYC).", "HSE06-D3(BJ) single point of the bulk crystal in our DFT code, with a search for lower electronic states (10 atoms): 19 s on one H100.", "ωB97M-V single point of the bulk crystal in our DFT code, with a search for lower electronic states (10 atoms): 25 s on one H100."]}